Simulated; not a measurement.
{"formula": "Sc2CuN", "space_group": "Cmcm", "property": "plasma frequency and Fermi velocity", "method": {"name": "r²SCAN", "program": "The DFT code and BoltzTraP2 26.3.1", "known_error": "In our tests on 28 metals, its plasma frequencies missed the measured ones by 13% in the median and were mostly too high, most of all in the magnets Fe and FeSn, at 1.7 and 2.6 times the measured."}, "notes": ["BoltzTraP2 interpolated the bands from 307 irreducible k-points. The sums over the Fermi surface are at 300 K, without spin–orbit coupling. The plasma frequency is Drude's, unscreened. All electrons are taken to have one mean free path λ, which isn't calculated. Correlations that make electrons heavier are left out."], "values": {"plasma_frequency_eV": 1.8, "rms_fermi_velocity_1e5_m_per_s": 1.72, "resistivity_times_mean_free_path_1e-16_ohm_m2": 31.4, "lowest_plasma_frequency_eV": 1.68, "highest_plasma_frequency_eV": 1.96, "resistivity_times_mean_free_path_along_best_axis_1e-16_ohm_m2": 25.8, "resistivity_times_mean_free_path_along_worst_axis_1e-16_ohm_m2": 39.7}, "structure": {"cell": {"a": 3.195, "b": 16.061, "c": 4.479}, "sites": [["Sc", "4c", 0, 0.0946, 0.25], ["Sc", "4c", 0, 0.2919, 0.25], ["Cu", "4c", 0, 0.462, 0.25], ["N", "4c", 0, 0.6993, 0.25]], "relaxed_in": "r²SCAN", "starting_structure": "a calculated one from the Alexandria database"}, "ground_state": {"method": "r²SCAN", "program": "dft", "energy_above_hull_meV_per_atom": 94, "magnetic_order": "none"}, "notes_on_the_results": {"notes": ["The plasma frequency is 1.96 eV along c, 1.76 along b and 1.68 along a, with a root mean square of 1.80. On their own k-mesh, these sums have 0.61 states per eV and atom at the Fermi level.", "The resistivity times λ is 25.8 × 10⁻¹⁶ Ω m² along c, 31.6 along b and 39.7 along a, with a harmonic mean of 31.4."]}, "run_times": {"this_property": ["r²SCAN single point with band energies (8 atoms, 400 k-points, bands at 125 k-points): 17 s on 4 vCPUs (AMD EPYC).", "r²SCAN single point with band energies, 2 runs (8 atoms, 400 k-points): 10 s (bands at 307 k-points) and 10 s (bands at 320 k-points) on 16 vCPUs (AMD EPYC).", "BoltzTraP2, band interpolation and Boltzmann transport, 2 runs (8 atoms, 4 bands): 4 s (125 irreducible k-points) and 4 s (307 irreducible k-points) on 4 vCPUs (AMD EPYC).", "Together these used 7.0 vCPU-minutes."]}}